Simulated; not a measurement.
{"fragment": "AlFI3", "formula": "AlFI3", "face": "γ-TiAl(110)", "about": "Part of a network of reactions for the thermal atomic layer deposition of TiAl on itself. The slab was cut from the crystal at rev-vdW-DF2's lattice (a = 2.808, c = 4.064 Å), and is 8.4 Å thick, with its lowest 57% of atoms held and Al outermost. Its indices are those of the usual four-atom cell, whose a is √2 times that one. In rev-vdW-DF2 it had the lowest surface energy, by only 1 to 3%, of 8 endings of 5 low-index faces that aren't polar, each in its smallest cell, at chemical potentials midway between those of the film's equilibria with its two neighbouring solids. In rev-vdW-DF2's tests of this slab with Cl, CO and an adatom, a finer k-mesh than the energies' moved an energy of adsorption by up to 0.02 eV (1.3%), a wider cell (where the site was the same) by 0.02 eV (1.4%), and more held layers by 0.09 eV (6.0%), where the percentages are of those energies' mean size. The film is taken to be this form of the crystal, though it may grow in another, or be amorphous. The clean slab has no moment in rev-vdW-DF2, but r²SCAN+rVV10 has a magnetic state that is 5 meV an atom lower, which isn't used.", "method": "Plane-wave PAW DFT. rev-vdW-DF2 made the structures and vibrations, from starts that learned potentials proposed, and r²SCAN+rVV10, optB88-vdW and RPBE are single points on those structures. optB88-vdW is close kin to rev-vdW-DF2, so their agreement shows little, and RPBE has no dispersion, so it binds large fragments too weakly. A star marks what is adsorbed. Each fragment is alone in its cell on a clean face, where a film that grows is crowded and rough. Energies are electronic, with no zero-point energy unless they say so. The slab is Al48Ti36, with its lowest 48 atoms held, in a cell of 1.37 nm² by 27.5 Å, with a dipole correction. Its k-mesh is 2×2 shifted for structures and 3×3 for energies, which are extrapolated from a Gaussian smearing of 0.2 eV. Each energy had a search for lower electronic states. rev-vdW-DF2's also tested for a magnet, and the other methods have spin only where it found one. Free molecules and solids were relaxed in rev-vdW-DF2 too, in cells and meshes of their own, and each method has one cutoff for them and the slab. Atoms count as bonded within 1.22 times the sum of their covalent radii plus 0.1 Å, and hollows of different stacking aren't told apart. Wavenumbers are with the slab held still, so by the reduced mass the stretch of a bond to one of its atoms is too low, by up to about half where that atom is much the lighter.", "search": "The learned potential PET-MAD relaxed 112 starts, which were made by docking it at random sites. It then tried 96 changes to the lowest. Another learned potential relaxed 144 more starts. DFT relaxed 5 of the proposed structures.", "known_errors": ["Against 9 binding energies of H, O and small molecules on Ru, Rh and Ir, derived from measurements, the mean absolute error was 0.33 eV (29% of the mean size) in rev-vdW-DF2, 0.49 (43%) in r²SCAN+rVV10, 0.33 (29%) in optB88-vdW and 0.29 (25%) in RPBE. In rev-vdW-DF2, all of them were too strong. RPBE's error is mostly that of NH₃ and two alkanes, which it binds too weakly or not at all. In rev-vdW-DF2, 7 differences between them of over 0.2 eV (0.61 on average) were 25% off, and 100% had the right sign. So rev-vdW-DF2 missed our pass mark (0.2 eV and 25%, with differences under 50% off and 85% right in sign). Trends between faces are barely tested. No measured case had a halogen, a precursor or a large ligand, or was on Mo or a compound.", "In all 26 whole reactions that were checked against tabulated enthalpies (of metal halides, carbonyls and RuO₄), all four methods put the way from the gaseous precursor to the film too far uphill, by a mean 1.6 to 1.9 eV a molecule (47% to 57% of the mean size). Their spread doesn't show this error, and how it's shared among the steps is unknown.", "A random 75 early fragments were searched again, about three times as hard and from another seed. In rev-vdW-DF2 that found a state over 0.1 eV lower (3% of a mean formation energy) in 6 of them, by at most 0.8 eV. The larger ones among them had had about 50 to 65 starts on PET-MAD, where later ones have 112."], "first_starts_that_became_something_else_on_PET-MAD": {"AlFI2* + I*": 49, "AlFI* + 2 I*": 15, "AlI2* + F* + I*": 9, "AlI3* + F*": 5, "others": 1}, "formation_energy_eV": {"reaction": "Al(solid) + HF(g) + 3 HI(g) → AlFI3* + 2 H2(g)", "rev-vdW-DF2": -6.18, "r²SCAN+rVV10": -6.5, "optB88-vdW": -6.64, "RPBE": -5.14, "range": "1.50 eV, 25% of their mean size (0.46 eV without RPBE)", "signs": "agree"}, "in_rev-vdW-DF2": {"bonded": "F to 1 Al; I to 1 Al (×2)", "bonds_to_the_slab_Å": {"F2–Al(s)": [1.92], "I3–Al(s)": [3.05], "I5–Al(s)": [3.05]}, "own_bonds_Å": {"Al1–F2": 1.76, "Al1–I3": 2.58, "Al1–I4": 2.48, "Al1–I5": 2.58}, "bader_charge_e": -0.88, "bader_charges_e": {"Al1": 2.21, "F2": -0.97, "I3": -0.71, "I4": -0.7, "I5": -0.71}, "work_function_eV": {"clean": 4.29, "with_it": 4.77}, "largest_move_of_a_slab_atom_Å": 0.16, "poses_and_their_eV_above_it_on_the_structures_mesh": [["F to 1 Al; I to 1 Al (×2)", 0.0], ["I to 1 Al (×3)", 0.25]], "structure_Å": "Al1 0.00 0.00 3.44; F2 0.79 -0.73 2.04; I3 -2.53 -0.42 3.13; I4 0.89 -1.03 5.52; I5 0.62 2.48 3.11; Al(s) 1.00 -0.61 0.14; Al(s) -2.90 -0.57 0.11; Al(s) 1.02 2.25 0.10"}, "run_times": ["a search for a fragment's poses with the learned potential PET-MAD (89 atoms): 517 s on 16 vCPUs (AMD EPYC).", "relaxations with a learned potential, and not DFT (89 atoms): 22 s on one shared H100.", "rev-vdW-DF2 relaxation of a slab, 6 runs (84 to 89 atoms): 24 to 139 s each on 16 vCPUs (AMD EPYC).", "rev-vdW-DF2 single point on a slab, with a search for lower electronic states, 3 runs (84 to 89 atoms): 22 to 463 s each on 16 vCPUs (AMD EPYC, Intel Xeon).", "r²SCAN+rVV10 single point on a slab, with a search for lower electronic states, 2 runs (84 to 89 atoms): 122 to 861 s each on 16 vCPUs (AMD EPYC, Intel Xeon).", "optB88-vdW single point on a slab, with a search for lower electronic states, 2 runs (84 to 89 atoms): 37 to 83 s each on 16 vCPUs (AMD EPYC, Intel Xeon).", "RPBE single point on a slab, with a search for lower electronic states, 2 runs (84 to 89 atoms): 27 to 45 s each on 16 vCPUs (AMD EPYC).", "rev-vdW-DF2 force constants of an adsorbate by finite differences in the DFT code (89 atoms): 640 s on 16 vCPUs (Intel Xeon)."]}